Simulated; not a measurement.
{"formula": "CaTi(SO4)3", "space_group": "R3c", "property": "surface energy and band edges", "of": {"face": "(1 0 -1 1)", "terminations": ["O (out of SO3), with CaO at 0.35 Å beneath it as cut", "SO2 (out of SO3), with O at 0.26 Å beneath it as cut"]}, "method": {"name": "r²SCAN on a slab", "program": "dft"}, "notes": ["The cut shares one plane's atoms unevenly between the two sides, and a face that ends in a whole plane can have very different values.", "The cut breaks 4.3 Ca–O (2.29 to 2.31 Å), 2.9 S–O (1.51 Å) and 1.4 Ti–O (1.98 Å) bonds per nm², for the two new faces together.", "The slab's two sides differ, so its energy and stress are their means, and any pair of numbers is in the order of the terminations.", "The slab is bare and stoichiometric. A learned potential (PET-OMat) chose its cut.", "The remaining notes are on the crystal's structure and ground state.", "The gap in r²SCAN is typically 20 to 30% too narrow, by our tests."], "caution": "Some of these results are doubtful; see the notes after them.", "structure": {"cell": {"a": 8.645, "c": 23.01}, "sites": [["Ca", "6a", 0, 0, -0.0001], ["Ti", "6a", 0, 0, 0.2135], ["S", "18b", 0.0842, 0.3671, 0.282], ["O", "18b", 0.0292, 0.207, 0.5674], ["O", "18b", 0.0299, 0.2696, 0.9712], ["O", "18b", 0.1026, 0.21, 0.2629], ["O", "18b", 0.2201, 0.4518, 0.3302]], "relaxed_in": "r²SCAN", "starting_structure": "a calculated one from the Materials Project", "slab": {"atoms": 102, "thickness_A": 21.4, "surface_cell": {"a": 8.64, "b": 9.15, "gamma": 118.2}}}, "values": {"mean_surface_energy_J_per_m2": null, "ionisation_energy_eV": null, "electron_affinity_eV": null}, "ground_state": {"method": "r²SCAN", "program": "dft", "energy_above_hull_meV_per_atom": 0, "magnetic_order": "none"}, "notes_on_the_results": {"notes": ["As cut, the slab has an electric field inside, from a polar cut or from charge that passes between its sides, and it wasn't relaxed. Another termination of this face needn't have one. Such a field tilts a slab's levels, and makes its energy depend on its thickness. So its figures are unreliable, and none is given as a value."], "on_the_method": {"known_error": "None applies, since it gives no value."}}, "run_times": {"this_property": ["The learned potential PET-OMat, first guess at the structure, which DFT may not use (34 atoms): 10 s on 4 vCPUs (Intel Xeon).", "The learned potential PET-OMat, screening and relaxations of candidate slabs, 6 runs: from 4.2 min (at most 128 atoms, 1 face) to 17 min (at most 128 atoms, 8 faces) on 16 vCPUs (AMD EPYC), summing to 55 min.", "r²SCAN single point, 19 runs: from 16 s (34 atoms, 42 k-points) to 12 min (170 atoms, 24 k-points, cell with vacuum) on 16 vCPUs (AMD EPYC), summing to 63 min.", "r²SCAN single point, 4 runs (34 atoms, 36 k-points): 22 to 53 s each on 4 vCPUs (AMD EPYC), summing to 2.2 min.", "r²SCAN relaxation in a fixed cell, 2 runs (4 k-points, cell with vacuum): 2.5 min (102 atoms, 14 steps) and 2.6 min (170 atoms, 10 steps) on 16 vCPUs.", "r²SCAN single point with band energies (170 atoms, 6 k-points, bands at 14 k-points, cell with vacuum): 3.9 min on 16 vCPUs (AMD EPYC).", "r²SCAN single point with band energies, 2 runs (34 atoms, bands at 1 k-point): 14 s (16 k-points) and 19 s (25 k-points) on 4 vCPUs (AMD EPYC).", "HSE06 single point (34 atoms, 25 k-points): 34 s on 16 vCPUs (AMD EPYC).", "Together these used 34 vCPU-hours.", "These runs were for 7 cuts of its faces together."]}}